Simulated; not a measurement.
{"formula": "RuZn4", "space_group": "I4/m", "property": "optical response and colour of a metal", "method": {"name": "r²SCAN", "program": "dft", "known_error": "In our tests on 21 metals, its reflectance near 633 nm missed the measured one by 4 percentage points in the median, but by 19 to 28 in copper, TiN and AuAl₂, and in an earlier test by 38 in VN."}, "notes": ["The spectrum is that of independent particles, without local fields or spin–orbit coupling. The free electrons' damping isn't calculated, but taken as 0.1 eV. The transitions between bands are smeared by 0.1 eV, and their lifetimes, which would smooth peaks and dips, are left out.", "A reflectance is a flat surface's at normal incidence, and the colour is that of its mirror reflection in daylight. They and ε are means over polarisations. The film is free-standing and has that mean ε, and the sunlight is AM1.5G. The sphere is far smaller than the wavelength, and a value for a range is a mean over photon energy.", "These are the figures of the magnetic order that is given, and can change much with that order. The plasma energy and colour can be far off if the moments are false.", "The lowest plasmon is taken as the first energy at which ε₁ rises through zero with an ε₂ under 2, or under 5 if that zero is sharp. The strongest peak of energy loss can lie far higher. Over 8 eV ε₁ often grazes zero, so the plasmon can be many eV wide, and another zero could have counted. Its energy hasn't been tested against measurement."], "caution": "The crystal's structure or ground state is in some doubt; see the notes after the results.", "values": {"unscreened_plasma_energy_of_free_electrons_eV": 3.49, "least_unscreened_plasma_energy_over_polarisations_eV": 3.44, "polarisation_of_plasmon_and_onset": "none, as they are those of the mean ε", "lowest_plasmon_eV": 15.32, "interband_onset_eV": null, "reflectance_percent": {"450 nm": 53, "550 nm": 54, "633 nm": 54, "650 nm": 55}, "permittivity_at_633_nm": {"ε1": 5.0, "ε2": 21}, "interband_ε2": {"0.5 eV": 18, "0.75 eV": 21, "1 eV": 35, "1.25 eV": 41, "1.5 eV": 32, "2 eV": 21, "3 eV": 13, "5 eV": 10}, "colour_CIELAB": {"L*": 78, "a*": -1, "b*": 2, "C*": 2}, "sunlight_absorbed_by_an_opaque_piece_percent": 45, "daylight_through_a_10_nm_film_percent": 20, "width_of_hyperbolic_range_eV": 0.0, "absorption_of_a_small_sphere_in_water_um2_per_um3": {"400 to 700 nm": 13, "700 to 1350 nm": 3.6}, "mean_interband_ε2_from_800_to_2500_nm": 30}, "structure": {"cell": {"a": 6.282, "c": 3.452}, "sites": [["Ru", "2a", 0, 0, 0], ["Zn", "8h", 0.2028, 0.3959, 0]], "relaxed_in": "r²SCAN", "starting_structure": "a calculated one from the Alexandria database"}, "ground_state": {"method": "r²SCAN", "program": "dft", "energy_above_hull_meV_per_atom": 81, "magnetic_order": "ferromagnetic", "kind_of_order_is_decided_in_this_method": false}, "notes_on_the_results": {"notes": ["The free electrons' plasma energy is 3.49 eV (3.4 across c and 3.6 along c). The mean ε₁ first rises through zero at 0.54 eV, but with an ε₂ of 26 that is too damped to count as a plasmon. The lowest zero that is sharp, or has little loss, is the plasmon at 15.32 eV.", "Up to 8 eV, the mean ε₂ of the transitions between bands has local peaks of 42 at 1.2 eV and 23 at 3.7 eV. It is already over 1 at 0.3 eV, the lowest energy that is looked at, so no onset is given. A clear window, in which it stays under 1 just above the plasmon, is looked for only where the plasmon lies under 5 eV.", "At 633 nm, by axis, ε is −1.9 + 23i across c and 19 + 18i along c. Depending on the polarisation, it reflects 57% across c and 48% along c, a contrast of 9 points.", "Between 0.5 and 5 eV, a small sphere of it in water absorbs with its most prominent peak at 3.04 eV, where its cross-section for each volume is 22 μm² per μm³ and ε is 0.87 + 13i for the polarisation that absorbs most. By 5 eV that cross-section has risen further, to 51. The sphere's plasmon needs ε₁ near −3.5 and a small ε₂.", "From 1.44 eV to 2.31 eV, ε₁ is negative for one polarisation and positive for another, and that is the widest of several such stretches. But to count as hyperbolic it has to be larger in size than ε₂ in both, and no such range is 0.05 eV wide. Within that stretch it comes nearest at 1.76 eV, where ε is −3.7 + 28i across c and 15 + 15i along c.", "The remaining notes are on the crystal's structure and ground state.", "The magnetic order is undecided, since the lowest states are too close to rank with confidence. DFT often gives a metal weak moments that the real one lacks, so this one's may not be real."]}, "run_times": {"this_property": ["r²SCAN single point with independent-particle optics (5 atoms, 1,296 k-points, 324-point k-mesh for the optics, 61 bands, k·p interpolation between the k-points, spin-polarised): 76 s on 4 vCPUs (Intel Xeon)."]}}